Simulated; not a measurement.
{"formula": "C14H14Br2N4Pb", "space_group": "P2/c", "property": "relaxed structure and formation energy", "method": {"name": "r²SCAN+rVV10", "program": "dft", "known_error": "On molecular and organic crystals with hydrogen in our tests, none with a Hubbard U, it put 14 formation energies 0.1 eV per atom below their measured enthalpies, and made volumes 5% too small, on average. Its competing phases and elements may have used any of our builds. Put on one zero, their energies agreed within 0.13 meV per atom in nine of ten, but about one magnetic run in fifty ended in another state."}, "notes": ["The values with spin–orbit coupling rest on a further run, with no atom moved. All the others leave it out.", "The hull is built from a list of measured and predicted phases of these elements, in the same method. Most of those were relaxed by a learned potential and then loosely by DFT, which in a few left the potential's cell as it was.", "Without spin–orbit coupling, which lowers free atoms of Tl, Pb, Bi and Po, the cohesive energy is too high.", "The formation energy leaves out zero-point energy, which matters with so much hydrogen.", "An organic compound can lie far above the hull and still keep, since its bonds change only over high barriers.", "The groups are judged by their atoms' distances, and leave out bonds to metals.", "A label such as C1 counts that element's sites, in the structure's order.", "The formation energy is relative to fcc Pb, graphite, N₂ molecules, H₂ molecules and solid Br₂.", "Our list of phases has no other structure of this formula, so none was compared.", "Without spin–orbit coupling, the gap in r²SCAN+rVV10 of a halide of Tl or Pb is typically about 10% too narrow."], "values": {"formation_energy_eV_per_atom": -0.069, "energy_above_hull_meV_per_atom": 220, "cohesive_energy_eV_per_atom": 4.81, "band_gap_eV": 2.18, "gap_is_direct": false, "least_direct_gap_eV": 2.22, "density_g_per_cm3": 2.2, "volume_Å3_per_atom": 13.08, "magnetic_order": "none", "formation_energy_with_spin_orbit_eV_per_atom": -0.061, "band_gap_with_spin_orbit_eV": 2.14, "least_direct_gap_with_spin_orbit_eV": 2.18, "covalent_groups_of_non_metals_per_formula_unit": {"C14H14N4": 1}, "dimensions_of_bonding": 2, "is_polar": false, "nearest_neighbours_Å": {"C–H": 1.08, "C–N": 1.29, "C–C": 1.38, "Pb–N": 2.67, "H–Br": 2.75}, "neighbours": {"Pb": "2 N at 2.67 Å (173° apart) and 4 Br (2 at 3.00 and 2 at 3.01 Å) [PbN₂Br₄ octahedron, angles 85 to 95°]", "C1 and C3": "1 H at 1.09 Å, 1 N at 1.34 Å and 1 C at 1.38 to 1.39 Å (N–C–C 123°)", "C2 and C5": "1 H at 1.08 Å and 2 C at 1.38 to 1.40 Å (C–C–C 119°)", "C4": "3 C (2 at 1.40 and 1 at 1.47 Å)", "C6": "3 H at 1.09 Å and 1 C at 1.49 Å", "C7": "1 N at 1.29 Å and 2 C at 1.47 and 1.49 Å", "N1": "2 C at 1.34 Å (118° apart) and 1 Pb at 2.67 Å", "N2": "1 C at 1.29 Å and 1 N at 1.34 Å (C–N–N 119°)", "H1, H2, H3, H4, H5, H6 and H7": "1 C at 1.08 to 1.09 Å", "Br": "1 H at 2.75 Å (bonded to another atom) and 2 Pb at 3.00 and 3.01 Å (Pb–Br–Pb 86°)"}, "lowest_mixture_of_other_formulas": [{"formula": "C", "share_of_atoms": 0.4}, {"formula": "NH4Br", "space_group": "P-43m", "share_of_atoms": 0.343, "formation_energy_eV_per_atom": -0.6, "structure_is_from": "the Materials Project"}, {"formula": "NH3", "space_group": "P2_13", "share_of_atoms": 0.229, "formation_energy_eV_per_atom": -0.365, "structure_is_from": "the Materials Project"}, {"formula": "Pb", "share_of_atoms": 0.029}], "energy_above_that_mixture_meV_per_atom": 220}, "structure": {"cell": {"a": 15.198, "b": 4.114, "c": 16.477, "beta": 117.26}, "sites": [["Pb", "2e", 0, 0.1483, 0.25], ["C", "4g", 0.1302, 0.0537, 0.9847], ["C", "4g", 0.2045, 0.0971, 0.0731], ["C", "4g", 0.2341, 0.2295, 0.4441], ["C", "4g", 0.2982, 0.0321, 0.5978], ["C", "4g", 0.3124, 0.1982, 0.5304], ["C", "4g", 0.3584, 0.1725, 0.2616], ["C", "4g", 0.3786, -0.0055, 0.6914], ["N", "4g", 0.144, 0.1066, 0.421], ["N", "4g", 0.4634, 0.1143, 0.707], ["H", "4g", 0.0567, 0.1532, 0.9636], ["H", "4g", 0.1879, 0.2305, 0.1211], ["H", "4g", 0.2423, 0.3597, 0.3905], ["H", "4g", 0.294, 0.0633, 0.2641], ["H", "4g", 0.3839, 0.3024, 0.5465], ["H", "4g", 0.3403, 0.4286, 0.2444], ["H", "4g", 0.4227, -0.1572, 0.8283], ["Br", "4g", 0.1166, 0.3496, 0.7069]], "relaxed_in": "r²SCAN+rVV10", "before_relaxation": {"source": "a measured one from the Crystallography Open Database", "space_group": "P2/c", "cell": {"a": 15.179, "b": 4.219, "c": 16.682, "beta": 117.68}, "sites": [["Pb", "2e", 0, 0.1087, 0.25], ["C", "4g", 0.1324, 0.038, 0.9845], ["C", "4g", 0.2049, 0.068, 0.0729], ["C", "4g", 0.2363, 0.215, 0.4444], ["C", "4g", 0.2991, 0.058, 0.5973], ["C", "4g", 0.3121, 0.208, 0.5301], ["C", "4g", 0.3632, 0.113, 0.2642], ["C", "4g", 0.3798, 0.037, 0.6917], ["N", "4g", 0.1448, 0.095, 0.4194], ["N", "4g", 0.4636, 0.161, 0.7057], ["H", "4g", 0.0696, 0.1181, 0.9697], ["H", "4g", 0.1915, 0.1701, 0.1154], ["H", "4g", 0.2481, 0.3088, 0.3999], ["H", "4g", 0.2934, 0.1141, 0.2466], ["H", "4g", 0.3726, 0.3037, 0.5435], ["H", "4g", 0.3876, 0.3267, 0.2736], ["H", "4g", 0.398, 0.0052, 0.8193], ["Br", "4g", 0.1105, 0.3965, 0.7054]]}}, "measured": ["Measured at 298 K: a = 15.179 Å, b = 4.219 Å, c = 16.682 Å and β = 117.68° (Hashemi et al., Dalton transactions, 2014; COD 7028402). The relaxed volume is 3.2% smaller. In the measured cell, the relaxed fractional coordinates put every atom but H within 0.26 Å of its measured place, and every H within 0.79 Å. A measured place of H is often rough, above all where it was found with X-rays, which hardly see H and put it too near the atom that it is bonded to."], "notes_on_the_results": {"notes": ["DFT reaches this structure both by itself and after a learned potential has taken the relaxation's first steps. No distortion of lower symmetry was looked for, except any that an order of spins or orbitals brings, so the crystal may be unstable against one.", "Through its 2 N and 4 Br, Pb shares edges with 2 Pb. That count leaves out C.", "The strongest bonds, judged by their lengths, form layers, and the shortest contact between those is H–Br at 2.75 Å. Between atoms other than H it is C–Br at 3.57 Å.", "No moments survive from a start with parallel spins.", "The band gap is indirect, from a point near k = (0, 0.17, 0) to the zone-boundary point k = (0.5, 0, 0). The least direct gap lies at a point near k = (0.52, 0.14, −0.06). Here k is in the reciprocal axes of the conventional cell."]}, "run_times": {"relaxation_and_ground_state": ["The learned potential PET-MAD, first guess at the structure, which DFT may not use (70 atoms): 45 s on 4 vCPUs (Intel Xeon).", "r²SCAN+rVV10 single point, 3 runs (70 atoms): from 10 s (15 k-points) to 22 s (18 k-points, spin-polarised) on 16 vCPUs (AMD EPYC), summing to 51 s.", "r²SCAN+rVV10 relaxation, 4 runs (70 atoms): from 17 s (18 k-points, 2 steps) to 62 s (18 k-points, 16 steps) on 16 vCPUs (AMD EPYC), summing to 2.8 min.", "r²SCAN+rVV10 single point with band energies, 2 runs (70 atoms, 18 k-points): 26 s (bands at 38 k-points) and 42 s (bands at 43 k-points) on 16 vCPUs (AMD EPYC).", "r²SCAN+rVV10+SOC single point with band energies (70 atoms, 15 k-points, bands at 13 k-points): 37 s on 16 vCPUs (AMD EPYC).", "Together these used 89 vCPU-minutes."]}}